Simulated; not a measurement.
{"material": "amorphous SiO₂/largely crystalline HfO₂ with an oxide layer of Pr", "family": "dipole layers between amorphous silica and largely crystalline hafnia", "design": {"dopant": "Pr", "codopant": null, "share": 50}, "added_cations_1e14_per_cm2": {"Pr": 7.26}, "method": "Learned potentials made this structure. NEP89 quenched the two films, and PET-MAD relaxed them, and then, with every mass set to 25 u, melted the middle of the stack at 5000 K, held it at 3200 K for 4.5 ps, cooled it to 1400 K in 9 ps and then to 100 K, and relaxed it. r²SCAN in our DFT code at 500 eV (PAW, Γ point, dipole correction) then relaxed it for up to 12 steps, towards 0.12 eV/Å. Atoms tagged 0 stayed where the potentials put them, and those tagged 2 moved as one body. The undoped stacks' and crystalline oxides' values were calculated beforehand in our DFT code, with the same PAW files. A threshold shift is the vacuum step of a blank, which is the same stack with a layer of HfO₂, less this stack's. The learned potential is poor for open 4f shells, so it melted La in place of Pr, and only the DFT relaxation tells the two apart. There Pr is trivalent, with its 4f electrons held in the core, so their levels are left out of the gap.", "check_against_measurements": "This method missed its check: for six elements, differences between mean shifts were 0.32 V off, where 0.25 was allowed and predicting no change gives 0.44. That supports a large change's direction, and not its size. The other quantities are unchecked. No measured shift was compared for Pr.", "limits": "There is no silicon channel, gate metal or fixed charge, and the layer was put at the interface by hand. The potentials have no explicit long-range electrostatics. PET-MAD's energies favour large dipoles more than r²SCAN's do, so it probably exaggerates differences between layers. The slab's free faces can set its gap. The melt's height is fixed by an assumed volume for each oxide, which the added thickness mostly repeats.", "note": "This is one small glass. Its step scatters from glass to glass by 0.6 to 1.2 V, depending on the layer, so only the mean of many is a prediction. A state's shares are as our DFT code divides it among the atoms, and another division would give other shares.", "caution": "Some of these results are doubtful; see the notes after them.", "zero_of_the_shifts": "The blank only adds HfO₂ to HfO₂, which should shift nothing, yet its vacuum step lies 0.26 ± 0.05 V from that of the stack with no layer, for an unknown cause. So the zero of these shifts is unsure by about that much, and those from the blank were mostly more negative than the measured ones.", "threshold_shift_of_all_cells_V": {"mean": -0.682, "standard_error": 0.071, "cells": 128, "mean_from_the_stack_with_no_layer": -0.417}, "r2SCAN": {"vacuum_step_hafnia_less_silica_eV": -0.343, "slab_gap_eV": 3.797, "highest_filled_state_shares": {"Si": 0.0, "O": 0.93, "Hf": 0.01, "Pr": 0.06}, "lowest_empty_state_shares": {"Si": 0.05, "O": 0.6, "Hf": 0.09, "Pr": 0.25}, "threshold_shift_V": -1.183, "largest_force_left_eV_per_angstrom": 0.095, "dopants": {"Pr": {"effective_coordination_number": 4.49, "oxygen_bond_angstrom": 2.338, "share_of_its_oxygens_on_Si": 0.31, "share_of_its_oxygens_on_Hf": 0.62}}, "Si_O_Si_bridges": 44, "oxygens_on_one_Si": 8, "O_O_bonds": 0}, "structure_from_the_learned_potentials": {"cell_angstrom": [10.5, 10.5, 30.0], "elements": "Si Si O O Si O Si O Si Si O O O O O O Si O O Si O O Si O O O O O Si O O O O Si O O Si Si O O Si O Si Si O O Si Si O O O O O O Si O O O O O O O Si O O Si O Si Si O O Si O O O Hf Hf O Hf Hf O Hf Hf O O O O O O Hf O O O O O O O O O Hf Hf O O O Hf Hf O O O Hf O O O O Hf O Hf O O Hf Hf O Hf Hf Hf Hf O O O O O Hf O Hf O O O O O Hf O O O Hf O O O O Pr O Pr Pr Pr Pr Pr Pr Pr O O O O O O O", "tags": "10101111000111100010000110110000000110011110001110101001110001100001000111221222111212212211122122212112111212222121112212112121112222112121112211111111111111111111", "positions_angstrom": [[0.898, 3.491, 12.315], [3.743, 7.962, 6.422], [4.438, 2.336, 16.368], [6.683, 7.696, 8.317], [9.322, 5.154, 13.769], [1.192, 7.711, 9.81], [5.871, 9.402, 12.325], [2.727, 5.631, 9.503], [7.82, 4.75, 7.475], [2.595, 2.684, 7.751], [5.491, 1.182, 6.588], [3.015, 0.91, 13.041], [4.233, 5.426, 13.028], [5.685, 0.497, 12.932], [6.082, 9.805, 10.694], [7.615, 5.301, 8.993], [2.109, 6.927, 8.731], [10.08, 1.79, 8.588], [6.672, 6.623, 10.796], [6.416, 6.373, 9.201], [4.412, 10.348, 8.55], [3.906, 3.559, 8.07], [4.159, 0.345, 7.014], [8.966, 0.781, 12.024], [4.421, 8.692, 12.476], [9.396, 4.462, 7.312], [4.834, 2.869, 12.797], [4.333, 1.215, 10.801], [6.806, 7.455, 6.705], [1.114, 6.364, 7.599], [6.284, 1.548, 9.085], [2.072, 2.208, 9.188], [2.573, 7.153, 5.57], [4.028, 4.717, 9.191], [5.128, 5.672, 8.538], [0.22, 3.074, 10.895], [10.043, 7.863, 9.853], [6.64, 1.864, 7.519], [7.368, 5.939, 6.45], [2.46, 3.756, 12.057], [1.539, 0.842, 13.677], [0.252, 4.836, 12.955], [10.199, 10.342, 11.687], [9.496, 8.738, 6.777], [3.752, 9.564, 6.122], [1.523, 3.654, 7.078], [4.401, 1.33, 12.408], [0.622, 1.911, 9.815], [4.578, 4.191, 10.608], [0.493, 5.216, 5.382], [9.352, 6.525, 10.435], [6.892, 3.44, 7.242], [0.769, 2.258, 13.382], [9.544, 8.254, 8.338], [1.056, 6.641, 6.007], [9.481, 9.141, 15.525], [9.744, 8.964, 10.991], [0.728, 0.528, 10.614], [3.296, 7.754, 7.986], [2.926, 1.389, 6.861], [8.011, 1.134, 7.122], [1.755, 0.625, 15.246], [4.026, 4.149, 12.129], [10.473, 7.84, 5.825], [5.292, 7.533, 6.089], [9.605, 1.288, 7.094], [10.063, 10.273, 6.712], [5.313, 0.41, 9.778], [0.107, 3.94, 6.374], [7.954, 8.522, 6.235], [10.096, 2.412, 5.985], [8.097, 5.891, 11.299], [5.547, 4.294, 18.724], [8.556, 2.308, 20.308], [1.914, 4.057, 22.801], [8.634, 0.556, 24.183], [2.97, 1.191, 16.866], [4.632, 7.562, 22.608], [3.387, 0.558, 24.192], [6.048, 2.308, 23.082], [5.855, 5.862, 20.875], [1.822, 9.168, 19.236], [1.551, 2.403, 19.283], [9.885, 4.06, 22.597], [8.348, 7.506, 18.722], [9.884, 0.559, 22.601], [4.683, 2.311, 24.559], [5.834, 9.33, 20.949], [4.633, 0.562, 22.605], [0.801, 5.808, 23.083], [1.389, 2.343, 17.229], [5.738, 7.648, 19.006], [8.51, 0.254, 18.62], [9.882, 7.559, 22.598], [1.913, 7.56, 22.803], [7.005, 8.754, 13.201], [9.931, 2.311, 24.557], [7.491, 9.309, 24.607], [7.491, 5.804, 24.612], [7.172, 9.229, 18.978], [6.048, 9.308, 23.085], [3.291, 9.418, 20.582], [5.762, 0.289, 18.822], [2.241, 2.308, 24.618], [9.633, 7.497, 20.433], [9.605, 0.476, 20.439], [0.393, 4.151, 18.966], [2.242, 9.309, 24.617], [0.549, 9.276, 20.939], [3.386, 7.558, 24.194], [7.163, 0.558, 22.791], [4.633, 4.066, 22.607], [1.913, 0.558, 22.804], [3.339, 5.93, 20.768], [0.8, 2.308, 23.086], [5.48, 2.341, 20.876], [6.996, 5.905, 18.859], [8.777, 2.259, 16.674], [9.932, 9.304, 24.557], [8.637, 7.554, 24.184], [9.494, 4.137, 20.462], [7.49, 2.306, 24.606], [4.638, 0.496, 20.43], [4.45, 7.622, 20.537], [0.8, 9.307, 23.086], [1.939, 5.792, 19.285], [7.163, 4.058, 22.792], [3.228, 1.266, 19.047], [8.449, 6.247, 12.89], [3.138, 7.545, 18.89], [7.16, 7.556, 22.799], [3.386, 4.058, 24.193], [9.932, 5.805, 24.554], [8.636, 4.055, 24.182], [0.506, 5.785, 20.945], [0.605, 0.423, 18.988], [4.683, 5.809, 24.569], [8.336, 4.384, 18.475], [2.24, 5.809, 24.613], [4.619, 4.227, 20.515], [2.531, 5.263, 17.448], [8.44, 5.811, 20.613], [4.685, 9.311, 24.563], [6.046, 5.806, 23.09], [0.526, 2.244, 20.976], [8.52, 9.249, 20.645], [0.624, 7.508, 18.991], [6.294, 6.11, 16.902], [7.128, 2.255, 18.326], [3.805, 7.018, 15.264], [4.404, 4.764, 16.393], [4.601, 8.254, 16.978], [9.985, 4.122, 16.731], [3.01, 7.298, 13.322], [10.022, 0.312, 16.68], [7.611, 2.457, 12.51], [7.87, 7.828, 15.18], [8.629, 3.738, 14.097], [2.83, 3.8, 19.783], [6.742, 9.085, 16.942], [9.615, 5.893, 15.173], [2.708, 9.739, 17.406], [7.963, 4.293, 11.357], [0.689, 10.113, 13.009]]}, "structure_after_r2SCAN": {"cell_angstrom": [10.5, 10.5, 30.0], "elements": "Si Si O O Si O Si O Si Si O O O O O O Si O O Si O O Si O O O O O Si O O O O Si O O Si Si O O Si O Si Si O O Si Si O O O O O O Si O O O O O O O Si O O Si O Si Si O O Si O O O Hf Hf O Hf Hf O Hf Hf O O O O O O Hf O O O O O O O O O Hf Hf O O O Hf Hf O O O Hf O O O O Hf O Hf O O Hf Hf O Hf Hf Hf Hf O O O O O Hf O Hf O O O O O Hf O O O Hf O O O O Pr O Pr Pr Pr Pr Pr Pr Pr O O O O O O O", "tags": "10101111000111100010000110110000000110011110001110101001110001100001000111221222111212212211122122212112111212222121112212112121112222112121112211111111111111111111", "positions_angstrom": [[0.897, 3.609, 12.212], [3.743, 7.962, 6.422], [4.125, 2.598, 16.208], [6.683, 7.696, 8.317], [9.414, 5.338, 13.7], [1.187, 7.713, 9.81], [5.781, 9.414, 12.289], [2.723, 5.632, 9.5], [7.82, 4.75, 7.475], [2.595, 2.684, 7.751], [5.491, 1.182, 6.588], [2.966, 0.986, 13.075], [4.175, 5.434, 13.052], [5.639, 0.5, 12.942], [6.073, 9.822, 10.678], [7.615, 5.301, 8.993], [2.109, 6.927, 8.731], [10.08, 1.79, 8.588], [6.66, 6.617, 10.788], [6.416, 6.373, 9.201], [4.412, 10.348, 8.55], [3.906, 3.559, 8.07], [4.159, 0.345, 7.014], [8.868, 0.84, 12.025], [4.281, 8.805, 12.337], [9.396, 4.462, 7.312], [4.853, 2.882, 12.776], [4.303, 1.222, 10.802], [6.806, 7.455, 6.705], [1.114, 6.364, 7.599], [6.284, 1.548, 9.085], [2.072, 2.208, 9.188], [2.573, 7.153, 5.57], [4.028, 4.717, 9.191], [5.128, 5.672, 8.538], [0.227, 3.235, 10.779], [10.031, 7.879, 9.856], [6.64, 1.864, 7.519], [7.368, 5.939, 6.45], [2.476, 3.767, 11.986], [1.435, 0.94, 13.602], [0.335, 5.004, 12.858], [10.105, 10.411, 11.669], [9.496, 8.738, 6.777], [3.752, 9.564, 6.122], [1.523, 3.654, 7.078], [4.364, 1.345, 12.411], [0.607, 1.98, 9.806], [4.6, 4.228, 10.609], [0.493, 5.216, 5.382], [9.345, 6.528, 10.405], [6.892, 3.44, 7.242], [0.698, 2.356, 13.225], [9.544, 8.254, 8.338], [1.056, 6.641, 6.007], [9.284, 9.344, 15.424], [9.718, 9.009, 10.962], [0.653, 0.623, 10.635], [3.296, 7.754, 7.986], [2.926, 1.389, 6.861], [8.011, 1.134, 7.122], [1.471, 0.803, 15.18], [4.035, 4.166, 12.127], [10.473, 7.84, 5.825], [5.292, 7.533, 6.089], [9.605, 1.288, 7.094], [10.063, 10.273, 6.712], [5.3, 0.429, 9.783], [0.107, 3.94, 6.374], [7.954, 8.522, 6.235], [10.096, 2.412, 5.985], [8.085, 5.88, 11.27], [5.166, 4.534, 18.495], [8.156, 2.548, 20.089], [1.492, 4.316, 22.58], [8.212, 0.815, 23.961], [2.648, 1.484, 16.748], [4.21, 7.821, 22.386], [2.965, 0.817, 23.971], [5.626, 2.567, 22.861], [5.46, 6.112, 20.658], [1.449, 9.414, 19.015], [1.149, 2.692, 19.088], [9.462, 4.32, 22.375], [7.983, 7.747, 18.506], [9.461, 0.818, 22.379], [4.261, 2.571, 24.337], [5.441, 9.584, 20.721], [4.211, 0.821, 22.383], [0.378, 6.067, 22.861], [0.98, 2.601, 17.025], [5.37, 7.874, 18.778], [8.131, 0.502, 18.405], [9.46, 7.819, 22.376], [1.491, 7.819, 22.581], [6.85, 8.678, 13.164], [9.509, 2.57, 24.335], [7.069, 9.568, 24.385], [7.068, 6.063, 24.39], [6.802, 9.475, 18.747], [5.626, 9.567, 22.863], [2.904, 9.679, 20.359], [5.362, 0.522, 18.583], [1.818, 2.568, 24.396], [9.26, 7.752, 20.215], [9.217, 0.721, 20.221], [0.01, 4.418, 18.767], [1.819, 9.568, 24.396], [0.158, 9.529, 20.713], [2.963, 7.818, 23.973], [6.74, 0.817, 22.57], [4.211, 4.325, 22.386], [1.491, 0.818, 22.583], [2.962, 6.199, 20.545], [0.378, 2.567, 22.865], [5.099, 2.595, 20.647], [6.641, 6.142, 18.676], [8.253, 2.447, 16.393], [9.51, 9.564, 24.336], [8.215, 7.814, 23.962], [9.093, 4.388, 20.254], [7.068, 2.565, 24.384], [4.254, 0.752, 20.207], [4.068, 7.881, 20.311], [0.377, 9.567, 22.864], [1.567, 6.043, 19.072], [6.741, 4.318, 22.571], [2.849, 1.586, 18.877], [8.459, 6.325, 12.818], [2.766, 7.804, 18.664], [6.738, 7.815, 22.577], [2.963, 4.317, 23.972], [9.51, 6.065, 24.332], [8.214, 4.315, 23.96], [0.101, 6.04, 20.733], [0.237, 0.672, 18.762], [4.26, 6.068, 24.347], [7.964, 4.603, 18.296], [1.818, 6.068, 24.392], [4.227, 4.478, 20.298], [2.237, 5.427, 17.322], [8.043, 6.069, 20.404], [4.262, 9.57, 24.342], [5.624, 6.065, 22.868], [0.108, 2.491, 20.756], [8.129, 9.497, 20.425], [0.252, 7.759, 18.778], [6.096, 6.316, 16.674], [6.717, 2.488, 18.136], [3.501, 7.168, 15.15], [4.15, 4.994, 16.235], [4.234, 8.518, 16.803], [9.586, 4.281, 16.585], [2.867, 7.319, 13.115], [9.658, 0.618, 16.533], [7.573, 2.526, 12.706], [7.69, 7.929, 15.195], [8.791, 3.897, 14.08], [2.405, 4.046, 19.697], [6.41, 9.291, 16.714], [9.63, 6.111, 15.09], [2.477, 10.028, 17.273], [7.93, 4.286, 11.387], [0.628, 10.18, 12.951]]}, "notes_on_the_results": {"known_limit": "Where our DFT code holds a lanthanide's 4f shell in the core, it uses pslibrary's PAW files with an added f projector. That projector was set by agreement with VASP, so a repeat in VASP isn't wholly independent. "}, "run_times": ["melt and quench of 2 cells with the learned potential PET-MAD, 64 runs (164 atoms): 1,977 to 4,476 s each on 4 vCPUs (AMD EPYC, Intel Xeon).", "r²SCAN relaxation in our DFT code, 128 runs (164 atoms): 141 to 1,120 s each on 16 vCPUs (AMD EPYC, Intel Xeon).", "HSE06 single point in our DFT code, 4 runs (164 atoms): 504 to 854 s each on 16 vCPUs (AMD EPYC, Intel Xeon)."]}